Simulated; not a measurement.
{"formula": "HgZn3Se4", "space_group": "Pmn2_1", "property": "point defect", "of": {"defect": "interstitial H"}, "method": {"name": "HSE06 supercell at one k-point, with the atoms held where r²SCAN+rVV10 left them after a search in PBEsol, and corrected for its size", "program": "VASP 6.6.1, with our DFT code for the band gap and the permittivities, and pydefect 0.10.1 for the correction", "known_error": "Hydrogen's levels were 0.09 eV from measured ones on average in eight semiconductors."}, "notes": ["Charges from +1 to −1 were calculated, in a supercell of 48 atoms whose images lie 9.7 Å apart. There, at one mean-value k-point, away from Γ, VASP relaxed eleven defect structures with PBEsol, and then, with r²SCAN+rVV10, the best at each charge that the defect held. A relaxation stops, often at its first step in the second functional, once it is predicted to gain under 4 meV more in the first or 8 meV in the second, and that gain is counted. One that runs out of steps may have up to 50 meV left. The size correction (after Kumagai and Oba) uses a static permittivity of 10.9 to 11.7 by axis.", "Only its likeliest places were calculated, so a lower one may have been missed. Only the nearest neighbours are listed, so longer bonds may be left out.", "The remaining notes are on the crystal's structure and ground state.", "Without spin–orbit coupling, a narrow gap in r²SCAN+rVV10 of a compound of Sb, Te, Hg or Tl can be too wide as well as too narrow."], "caution": "Some of these results are doubtful; see the notes after them.", "structure": {"cell": {"a": 8.127, "b": 7.031, "c": 6.69}, "sites": [["Hg", "2a", 0, 0.1651, 0], ["Zn", "2a", 0, 0.8261, 0.4948], ["Zn", "4b", 0.2495, 0.3357, 0.4927], ["Se", "2a", 0, 0.161, 0.3953], ["Se", "2a", 0, 0.8109, 0.86], ["Se", "4b", 0.2364, 0.6579, 0.3583]], "relaxed_in": "r²SCAN+rVV10", "starting_structure": "a calculated one from the Alexandria database"}, "values": {"host_band_gap_eV": 1.69, "stable_charges": [1, -1], "further_charges_may_be_stable": true, "transition_levels": [{"charges": "+1/-1", "above_valence_band_eV": 1.64, "below_conduction_band_eV": 0.06}]}, "ground_state": {"method": "r²SCAN+rVV10", "program": "our DFT code", "energy_above_hull_meV_per_atom": 15, "magnetic_order": "none"}, "notes_on_the_results": {"notes": ["VASP then ran HSE06 on three of the defect's structures and on the perfect cell, with the atoms held. Those are the states that were stable in r²SCAN or might become so, and the hybrid hasn't tested any other charge. The valence-band top is the perfect cell's highest level, moved by r²SCAN's step from its k-point to the true top, and the gap of 1.7 eV is HSE06's by our DFT code. These values leave out spin–orbit coupling, which narrows the ground state's gap by 0.10 eV.", "As the Fermi level rises through the gap, the defect's charge goes from +1 to −1. (+1/−1) lies 1.64 eV above the valence-band top and 0.06 eV below the conduction-band bottom. It takes more than one electron at once, but there the charge 0 lies 0.04 eV higher by a hydrogen-like estimate, so near that a negative U isn't shown.", "Counting from the valence-band top, the study from r²SCAN+rVV10's energies, in the same gap, has (+1/−1) at 1.46 eV.", "At a charge of +1, it has 1 Se at 1.49 Å. At a charge of −1, it has 1 Zn at 1.66 Å and 1 Hg at 2.04 Å, and one Zn atom has moved 0.8 Å towards it.", "The level (+1/−1) lies so near the conduction-band bottom that the charge −1 may not be stable."]}, "run_times": {"this_property": ["Our DFT code, r²SCAN single point, 2 runs (16 atoms): 26 s (36 k-points) and 62 s (96 k-points) on 4 vCPUs (Intel Xeon).", "Our DFT code, r²SCAN single point with band energies (16 atoms, 36 k-points, bands at 72 k-points): 19 s on 16 vCPUs (AMD EPYC).", "Our DFT code, r²SCAN single point with band energies, 2 runs (16 atoms): 12 s (36 k-points, bands at 5 k-points) and 51 s (54 k-points, bands at 4 k-points) on 4 vCPUs.", "Our DFT code, HSE06 single point (16 atoms, 54 k-points): 4.9 min on 16 vCPUs (AMD EPYC).", "Our DFT code, r²SCAN DFPT Γ-point phonons, permittivity and Born charges with their ground state (16 atoms, 72 k-points, 150-point k-mesh for the density and further k-points of its own for the field's response): 16 min on 4 vCPUs (Intel Xeon 6975P-C).", "pydefect, finite-size charge corrections, 18 runs: 2 to 4 s each on 4 vCPUs (AMD EPYC), summing to 45 s.", "Its runs, timed or not, include those on the perfect crystal, and the semilocal search for the defect's structures."]}}